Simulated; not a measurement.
{"material": "amorphous SiO₂/largely crystalline HfO₂ with an oxide layer of Nb, at 3.6×10¹⁴ cations/cm²", "family": "thinner and thicker dipole layers between amorphous silica and largely crystalline hafnia", "design": {"dopant": "Nb", "codopant": null, "share": 50, "cations": 4}, "added_cations_1e14_per_cm2": {"Nb": 3.63}, "method": "Learned potentials made this structure. NEP89 quenched the two films, and PET-MAD relaxed them, and then, with every mass set to 25 u, melted the middle of the stack at 5000 K, held it at 3200 K for 4.5 ps, cooled it to 1400 K in 9 ps and then to 100 K, and relaxed it. r²SCAN at 500 eV (PAW, Γ point, dipole correction) then relaxed it for up to 12 steps, towards 0.12 eV/Å. Atoms tagged 0 stayed where the potentials put them, and those tagged 2 moved as one body. The undoped stacks' and crystalline oxides' values were calculated beforehand in the DFT code, with the same PAW files. A threshold shift is the vacuum step of a blank, which is the same stack with a layer of HfO₂, less this stack's. The blank's layer has as many cations as this one. What HSE06 adds to the blank is taken from a blank with eight. No cell was tested for whether bonds still join the silica to the hafnia.", "check_against_measurements": "At this dose the method failed its check. With La, Al and Y, mean shifts from the blank were 0.165 V off, where predicting no shift gives 0.166, though the three came out in the measured order. From the stack with no layer, which wasn't the check's zero, they were 0.05 V off. The measured values were interpolated or scaled from other doses, and the other elements and quantities are unchecked at this one. No measured shift was compared for Nb.", "limits": "There is no silicon channel, gate metal or fixed charge, and the layer was put at the interface by hand. The potentials have no explicit long-range electrostatics. PET-MAD's energies favour large dipoles more than r²SCAN's do, so it probably exaggerates differences between layers. The slab's free faces can set its gap. The melt's height is fixed by an assumed volume for each oxide, which the added thickness mostly repeats.", "note": "This is one small glass. Its step scatters from glass to glass by 0.6 to 1.2 V, depending on the layer, so only the mean of many is a prediction. A state's shares are as the DFT code divides it among the atoms, and another division would give other shares.", "zero_of_the_shifts": "The blank only adds HfO₂ to HfO₂, which should shift nothing, yet its vacuum step lies 0.21 ± 0.05 V from that of the stack with no layer, for an unknown cause. So the zero of these shifts is unsure by about that much, and those from the blank were mostly more negative than the measured ones.", "threshold_shift_of_all_cells_V": {"mean": -0.245, "standard_error": 0.067, "cells": 128, "mean_from_the_stack_with_no_layer": -0.032}, "r2SCAN": {"vacuum_step_hafnia_less_silica_eV": -0.124, "slab_gap_eV": 2.646, "highest_filled_state_shares": {"O": 0.92, "Si": 0.0, "Hf": 0.07, "Nb": 0.0}, "lowest_empty_state_shares": {"O": 0.32, "Si": 0.02, "Hf": 0.03, "Nb": 0.63}, "threshold_shift_V": -1.795, "largest_force_left_eV_per_angstrom": 0.11, "dopants": {"Nb": {"effective_coordination_number": 4.66, "oxygen_bond_angstrom": 1.919, "share_of_its_oxygens_on_Si": 0.4, "share_of_its_oxygens_on_Hf": 0.6}}, "Si_O_Si_bridges": 42, "oxygens_on_one_Si": 12, "O_O_bonds": 0}, "structure_from_the_learned_potentials": {"cell_angstrom": [10.5, 10.5, 28.0], "elements": "O O O O O O O O Si O Si O O O Si O Si O O Si O Si O O Si Si Si O O O Si O O O Si O Si O O O Si O O O O O O O O Si Si Si Si O Si O O O O Si O O Si O Si O Si O O O Si Si Hf O O Hf Hf O O O O Hf O O O O O Hf O Hf O O O O Hf O O Hf O Hf O Hf O O O O O O Hf O O O O Hf Hf Hf O Hf O O Hf O O O Hf O Hf O O O Hf Hf O O Hf O Hf O O O Hf O Hf O O Nb O O O O Nb O O Nb Nb O O O", "tags": "00101010110110110010100000011110010101010110100010100010111100111010101121212222121221211112112121121212221122221211212211212212212211211112121111111111111111", "positions_angstrom": [[5.346, 7.885, 5.44], [6.791, 5.822, 5.84], [8.42, 8.482, 11.597], [0.037, 2.566, 6.656], [6.649, 7.986, 9.526], [3.437, 4.273, 8.074], [7.606, 3.262, 11.398], [1.665, 0.792, 5.687], [4.224, 8.696, 11.477], [7.012, 10.37, 10.438], [1.586, 2.216, 6.45], [7.337, 5.29, 9.852], [0.598, 8.533, 11.209], [2.336, 8.826, 7.186], [8.159, 0.337, 9.366], [2.014, 3.331, 10.233], [7.77, 0.373, 6.288], [4.191, 5.452, 5.816], [6.025, 5.259, 12.156], [1.474, 7.513, 7.662], [4.039, 3.159, 12.227], [8.383, 5.905, 6.11], [7.542, 0.557, 7.884], [5.347, 9.317, 7.636], [9.937, 8.491, 5.9], [5.214, 8.133, 8.751], [2.143, 9.734, 5.825], [10.106, 2.768, 12.07], [5.764, 8.356, 11.896], [4.168, 8.692, 9.834], [9.736, 9.352, 11.144], [5.153, 6.782, 7.835], [8.458, 3.424, 7.975], [4.129, 10.287, 15.957], [2.932, 2.97, 8.89], [4.018, 10.094, 12.254], [5.375, 6.476, 6.238], [8.689, 5.443, 12.246], [8.534, 5.994, 7.735], [3.009, 7.655, 11.728], [9.028, 3.075, 6.477], [6.289, 3.599, 14.598], [9.642, 4.239, 9.949], [8.937, 9.77, 5.989], [1.105, 5.972, 11.499], [9.098, 7.178, 5.363], [3.725, 9.862, 5.384], [1.899, 6.135, 6.883], [8.941, 1.657, 9.858], [8.52, 4.809, 8.845], [6.981, 8.782, 10.902], [2.922, 4.879, 6.644], [5.168, 9.394, 6.007], [10.449, 7.977, 7.354], [10.147, 5.066, 15.771], [0.84, 8.941, 5.121], [9.381, 9.759, 9.592], [9.948, 0.126, 12.138], [1.559, 3.805, 13.66], [10.01, 1.412, 13.112], [6.382, 10.398, 5.574], [2.355, 1.893, 7.836], [1.638, 7.342, 10.875], [2.21, 1.248, 11.92], [3.046, 2.424, 11.171], [8.192, 1.866, 5.78], [2.893, 0.36, 13.146], [2.261, 3.598, 5.852], [1.748, 7.244, 9.247], [8.988, 4.465, 5.625], [9.074, 2.927, 10.777], [7.432, 4.899, 11.436], [3.796, 2.376, 22.454], [4.201, 5.856, 17.314], [2.507, 4.129, 22.824], [5.565, 7.503, 17.386], [1.13, 4.128, 21.354], [0.008, 9.378, 21.058], [7.788, 5.871, 20.864], [7.782, 9.373, 20.863], [3.932, 8.49, 17.887], [3.792, 9.376, 22.455], [9.099, 3.945, 18.633], [5.261, 5.877, 21.056], [4.946, 7.626, 22.875], [1.542, 9.645, 17.065], [2.534, 9.376, 20.872], [5.393, 4.209, 17.623], [0.568, 1.441, 14.306], [2.955, 5.721, 15.807], [2.236, 9.632, 14.022], [7.752, 7.625, 22.816], [6.614, 0.544, 19.082], [1.709, 7.283, 16.166], [1.129, 7.629, 21.356], [9.101, 7.566, 18.924], [2.501, 0.626, 22.826], [2.69, 9.618, 18.855], [1.337, 7.958, 19.15], [3.798, 5.876, 22.452], [9.058, 3.931, 15.4], [6.381, 4.127, 21.349], [3.916, 5.509, 14.011], [10.193, 7.629, 22.879], [4.948, 4.126, 22.877], [2.504, 7.629, 22.828], [3.266, 1.522, 14.226], [1.265, 3.964, 19.283], [9.041, 9.376, 22.447], [2.538, 5.88, 20.871], [0.01, 2.378, 21.058], [5.257, 9.378, 21.059], [1.452, 1.992, 16.869], [9.043, 2.377, 22.448], [5.552, 0.533, 17.244], [10.49, 0.627, 17.498], [4.944, 0.627, 22.879], [2.401, 2.56, 18.774], [7.751, 0.629, 22.812], [10.191, 0.627, 22.876], [0.069, 4.948, 12.743], [6.799, 5.819, 17.239], [7.754, 4.129, 22.825], [6.512, 7.676, 19.17], [6.374, 0.628, 21.347], [7.784, 2.385, 20.864], [7.995, 9.328, 18.754], [0.013, 5.879, 21.063], [10.195, 4.125, 22.878], [1.283, 0.694, 19.183], [1.127, 0.628, 21.354], [9.042, 5.875, 22.45], [8.542, 1.609, 13.776], [1.197, 4.547, 16.111], [6.377, 7.628, 21.346], [3.861, 0.742, 18.411], [0.215, 7.784, 17.568], [3.59, 3.64, 15.853], [4.079, 3.524, 18.765], [2.536, 2.374, 20.872], [8.217, 5.697, 18.728], [5.258, 2.378, 21.059], [7.995, 2.35, 18.763], [6.649, 4.17, 19.229], [9.707, 6.052, 17.005], [2.943, 8.954, 15.685], [4.205, 7.598, 15.436], [9.167, 0.634, 19.041], [6.47, 2.506, 17.246], [6.531, 0.923, 15.403], [5.036, 4.253, 13.383], [3.991, 2.124, 9.841], [6.621, 9.264, 17.146], [7.716, 2.296, 15.31], [2.021, 2.724, 15.111], [8.875, 1.698, 16.785], [10.414, 5.936, 14.406], [9.499, 9.369, 17.193]]}, "structure_after_r2SCAN": {"cell_angstrom": [10.5, 10.5, 28.0], "elements": "O O O O O O O O Si O Si O O O Si O Si O O Si O Si O O Si Si Si O O O Si O O O Si O Si O O O Si O O O O O O O O Si Si Si Si O Si O O O O Si O O Si O Si O Si O O O Si Si Hf O O Hf Hf O O O O Hf O O O O O Hf O Hf O O O O Hf O O Hf O Hf O Hf O O O O O O Hf O O O O Hf Hf Hf O Hf O O Hf O O O Hf O Hf O O O Hf Hf O O Hf O Hf O O O Hf O Hf O O Nb O O O O Nb O O Nb Nb O O O", "tags": "00101010110110110010100000011110010101010110100010100010111100111010101121212222121221211112112121121212221122221211212211212212212211211112121111111111111111", "positions_angstrom": [[5.346, 7.885, 5.44], [6.791, 5.822, 5.84], [8.368, 8.429, 11.595], [0.037, 2.566, 6.656], [6.628, 7.976, 9.546], [3.437, 4.273, 8.074], [7.412, 3.172, 11.211], [1.665, 0.792, 5.687], [4.141, 8.681, 11.464], [6.99, 10.361, 10.443], [1.586, 2.216, 6.45], [7.246, 5.245, 9.759], [0.575, 8.583, 11.202], [2.336, 8.826, 7.186], [8.139, 0.305, 9.365], [1.926, 3.318, 10.168], [7.77, 0.373, 6.288], [4.191, 5.452, 5.816], [5.729, 5.122, 11.989], [1.474, 7.513, 7.662], [3.766, 3.11, 12.279], [8.383, 5.905, 6.11], [7.542, 0.557, 7.884], [5.347, 9.317, 7.636], [9.937, 8.491, 5.9], [5.214, 8.133, 8.751], [2.143, 9.734, 5.825], [9.857, 2.739, 12.082], [5.69, 8.393, 11.903], [4.147, 8.691, 9.819], [9.67, 9.325, 11.147], [5.153, 6.782, 7.835], [8.458, 3.424, 7.975], [3.713, 10.3, 15.881], [2.932, 2.97, 8.89], [3.84, 10.05, 12.264], [5.375, 6.476, 6.238], [8.376, 5.349, 12.213], [8.534, 5.994, 7.735], [2.954, 7.596, 11.677], [9.028, 3.075, 6.477], [5.986, 3.7, 14.573], [9.578, 4.236, 9.993], [8.937, 9.77, 5.989], [0.906, 6.012, 11.48], [9.098, 7.178, 5.363], [3.725, 9.862, 5.384], [1.899, 6.135, 6.883], [8.953, 1.62, 9.812], [8.52, 4.809, 8.845], [6.93, 8.777, 10.926], [2.922, 4.879, 6.644], [5.168, 9.394, 6.007], [10.449, 7.977, 7.354], [9.818, 5.061, 15.661], [0.84, 8.941, 5.121], [9.332, 9.706, 9.582], [9.77, 0.103, 12.14], [1.231, 3.796, 13.568], [9.7, 1.39, 13.106], [6.382, 10.398, 5.574], [2.355, 1.893, 7.836], [1.553, 7.336, 10.871], [2.019, 1.171, 11.795], [2.882, 2.378, 11.144], [8.192, 1.866, 5.78], [2.637, 0.303, 13.07], [2.261, 3.598, 5.852], [1.699, 7.236, 9.245], [8.988, 4.465, 5.625], [8.936, 2.892, 10.73], [7.171, 4.799, 11.331], [3.32, 2.408, 22.336], [3.791, 5.867, 17.17], [2.031, 4.161, 22.706], [5.127, 7.54, 17.268], [0.655, 4.16, 21.237], [-0.467, 9.41, 20.94], [7.313, 5.903, 20.746], [7.307, 9.405, 20.745], [3.45, 8.463, 17.762], [3.317, 9.408, 22.337], [8.646, 3.994, 18.526], [4.786, 5.909, 20.939], [4.471, 7.658, 22.758], [1.109, 9.665, 16.933], [2.059, 9.408, 20.754], [5.001, 4.235, 17.44], [0.231, 1.432, 14.316], [2.583, 5.758, 15.647], [1.891, 9.596, 13.883], [7.277, 7.657, 22.698], [6.18, 0.592, 18.973], [1.329, 7.305, 16.049], [0.654, 7.661, 21.238], [8.651, 7.598, 18.774], [2.026, 0.658, 22.708], [2.244, 9.631, 18.745], [0.862, 7.992, 19.025], [3.323, 5.908, 22.334], [8.763, 3.919, 15.24], [5.906, 4.16, 21.232], [3.584, 5.608, 13.844], [9.718, 7.661, 22.762], [4.473, 4.159, 22.759], [2.029, 7.661, 22.71], [2.916, 1.476, 14.157], [0.824, 3.99, 19.155], [8.566, 9.408, 22.329], [2.063, 5.912, 20.753], [-0.465, 2.411, 20.94], [4.782, 9.411, 20.942], [1.1, 2.015, 16.768], [8.568, 2.41, 22.33], [5.127, 0.589, 17.155], [10.081, 0.653, 17.374], [4.469, 0.66, 22.761], [1.965, 2.59, 18.679], [7.276, 0.661, 22.694], [9.716, 0.659, 22.758], [-0.206, 4.957, 12.656], [6.385, 5.881, 17.098], [7.279, 4.162, 22.707], [6.054, 7.702, 19.055], [5.899, 0.66, 21.229], [7.309, 2.417, 20.746], [7.566, 9.366, 18.64], [-0.462, 5.911, 20.945], [9.72, 4.158, 22.76], [0.837, 0.712, 19.06], [0.652, 0.66, 21.236], [8.567, 5.907, 22.332], [8.196, 1.552, 13.683], [0.873, 4.543, 16.012], [5.902, 7.66, 21.228], [3.443, 0.719, 18.323], [-0.217, 7.808, 17.431], [3.316, 3.689, 15.6], [3.668, 3.482, 18.513], [2.061, 2.406, 20.754], [7.757, 5.741, 18.622], [4.783, 2.411, 20.941], [7.57, 2.388, 18.672], [6.185, 4.222, 19.097], [9.33, 6.05, 16.87], [2.545, 8.957, 15.595], [3.835, 7.631, 15.323], [8.734, 0.666, 18.914], [6.098, 2.527, 17.125], [6.12, 0.966, 15.272], [4.715, 4.303, 13.354], [3.934, 2.12, 9.881], [6.172, 9.315, 17.049], [7.347, 2.295, 15.202], [1.697, 2.718, 15.019], [8.489, 1.739, 16.666], [10.133, 5.951, 14.303], [9.07, 9.407, 17.074]]}, "run_times": ["melt and quench of 2 cells with the learned potential PET-MAD, 64 runs (158 atoms): 1,985 to 5,702 s each on 4 vCPUs (AMD EPYC, Intel Xeon).", "r²SCAN relaxation, 128 runs (158 atoms): 85 to 743 s each on 16 vCPUs (AMD EPYC, Intel Xeon).", "HSE06 single point, 4 runs (158 atoms): 402 to 542 s each on 16 vCPUs (AMD EPYC)."]}